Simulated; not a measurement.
{"formula": "AlVO4", "space_group": "P-1", "property": "vacancy", "of": {"defect": "V vacancy", "site": ["V", "2i", 0.0029, 0.4963, 0.7552], "charge": 0}, "method": {"name": "r²SCAN supercell, relaxed in a fixed cell", "program": "dft", "known_error": "In 25 pure metals the vacancy's energy was 0.3 eV from the measured one on average and up to 1.1 eV off, and five vacancies other than O's in compounds with a gap were 0.2 to 1.1 eV too low; no alloy or metallic compound was checked, and of magnetic compounds only two oxides, whose O vacancies were 0.3 and 0.9 eV too high."}, "notes": ["It is in a supercell of 108 atoms that repeats every 10.7 Å.", "In the compound the chemical potential of V is at most its element's, and wherever it is lower, the vacancy costs less by as much.", "Only the neutral defect was calculated, though in a crystal with a gap a charged one may cost less.", "An element's sites are numbered in the order in which the structure lists them.", "The remaining notes are on the crystal's structure and ground state.", "In our tests on thirteen oxides of pentavalent V, the gap in r²SCAN was from 13% narrower than the measured one to 30% wider, and more often wider."], "values": {"formation_energy_with_its_atom_put_in_its_element_eV": 12.45, "the_same_with_no_atom_moved_eV": 16.75, "element_as": "bcc V (space group Im-3m)", "change_of_net_moment_muB": 1.0}, "structure": {"cell": {"a": 6.523, "b": 7.744, "c": 9.12, "alpha": 96.21, "beta": 107.21, "gamma": 101.43}, "sites": [["Al", "2i", 0.0372, 0.1926, 0.4924], ["Al", "2i", 0.2509, 0.8003, 0.0918], ["Al", "2i", 0.4609, 0.383, 0.7101], ["V", "2i", 0.0029, 0.4963, 0.7552], ["V", "2i", 0.196, 0.1002, 0.8438], ["V", "2i", 0.4831, 0.1997, 0.3751], ["O", "2i", 0.0426, 0.2007, 0.9255], ["O", "2i", 0.0492, 0.0233, 0.6427], ["O", "2i", 0.0492, 0.349, 0.3522], ["O", "2i", 0.1553, 0.3684, 0.6741], ["O", "2i", 0.1594, 0.5976, 0.9319], ["O", "2i", 0.2486, 0.6353, 0.2365], ["O", "2i", 0.2529, 0.7972, 0.5326], ["O", "2i", 0.2577, 0.935, 0.9342], ["O", "2i", 0.3546, 0.2267, 0.5239], ["O", "2i", 0.3582, 0.0093, 0.246], ["O", "2i", 0.4562, 0.2427, 0.8612], ["O", "2i", 0.4778, 0.3818, 0.2852]], "relaxed_in": "r²SCAN", "starting_structure": "a calculated one from the Materials Project"}, "ground_state": {"method": "r²SCAN", "program": "dft", "energy_above_hull_meV_per_atom": 0, "magnetic_order": "none"}, "notes_on_the_results": {"notes": ["Of the sites that DFT relaxed, the cheapest is V1.", "Relaxing moves the nearest atoms: 4 O by between 0.83 Å inwards and 0.20 Å outwards. That counts only the distance from the site, and the whole move is up to 1.54 Å. The distances that shorten by 0.4 Å or more, to under 3.6 Å, are 1 O–O from 2.67 to 1.22 Å, 1 O–V from 2.73 to 2.22 Å, 1 O–O from 2.79 to 1.57 Å, 1 Al–O from 4.29 to 2.93 Å, 1 Al–O from 3.60 to 2.96 Å, 1 O–O from 2.81 to 2.30 Å and 2 more, which may include new bonds.", "The crystal's gap in r²SCAN is 3.49 eV, and the vacancy leaves 2.0 electrons in it, about 0.4 eV above the valence band, and 2.0 electrons in it, about 0.8 eV above the valence band, and 1.0 empty states in it, about 2.8 eV above the valence band. Further empty levels lie down to about 0.1 eV under the conduction band, and further filled levels lie up to about 0.3 eV above the valence band.", "A learned potential (PET-OMat) gave DFT its first guesses. It also pushed the atoms around this vacancy to look for other minima, and the lowest that it reached in that way led DFT to a higher form. 12 further starting structures for DFT, on two of the sites, had a new bond or two between the vacancy's anions. Those gave no clearly lower form. Also relaxed: V1 from a pushed guess, 0.03 eV higher (its largest move is O's 1.72 Å, its shortest new contact is O–O at 1.23 Å and its highest filled level lies about 0.8 eV above the valence band); V1 from a starting structure with bonded anions, 0.44 eV higher (its largest move is O's 1.72 Å, its shortest new contact is O–O at 1.22 Å and its highest filled level lies about 1.5 eV above the valence band); V1 from the undistorted crystal, 0.47 eV higher (its largest move is O's 1.43 Å, its shortest new contact is O–O at 1.21 Å and its highest filled level lies about 1.3 eV above the valence band); V2 from its first guess, 0.50 eV higher; V2 from a starting structure with bonded anions, 0.55 eV higher; V2 from the undistorted crystal, 0.74 eV higher; V1 from a starting structure with bonded anions, 1.70 eV higher; V1 from a starting structure with bonded anions, 2.03 eV higher; V2 from a starting structure with bonded anions, 2.09 eV higher; V2 from a starting structure with bonded anions, 2.19 eV higher. A further site was relaxed only with that potential, which puts V3 higher, though it can misrank them."]}, "run_times": {"this_property": ["The learned potential PET-OMat, relaxations of a supercell with a vacancy (107 atoms, 3 defect positions): 3.7 min on 16 vCPUs (Intel Xeon).", "r²SCAN relaxation in a fixed cell, 37 runs (8 k-points): from 54 s (108 atoms, 6 steps) to 4.6 min (107 atoms, spin-polarised, 8 steps) on 16 vCPUs (AMD EPYC), summing to 97 min.", "r²SCAN single point, 42 runs: from 7 s (36 atoms, 24 k-points) to 2.7 min (107 atoms, 8 k-points, spin-polarised) on 16 vCPUs (AMD EPYC), summing to 50 min.", "Together these used 40 vCPU-hours.", "Its runs, timed or not, include those on the perfect crystal, but not any shared ones behind its element's energy."]}}